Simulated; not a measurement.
{"formula": "Ba2NH", "space_group": "R-3m", "property": "point defect", "of": {"defect": "La on Ba's site"}, "method": {"name": "r²SCAN supercell at one k-point, searched from several starting structures in PBEsol, relaxed in VASP, given its energies by single points in our DFT code, corrected for its size, and set against HSE06's band edges", "program": "VASP 6.6.1 for the supercells' structures, with our DFT code for their energies, our DFT code for the band edges and the permittivity, and pydefect 0.10.1 for the correction", "known_error": "Twenty donors' levels were 0.15 eV from measured ones on average, but the seven deeper than 0.1 eV were 0.4 off and the worst 1.4; formation energies were 0.5 eV off for Schottky and Frenkel pairs, nearly all in halides, and a like calculation of neutral oxygen vacancies was 0.8 eV off. All those tests but the oxygen vacancies' had VASP's energies for the supercells, and not our DFT code's. The cells weren't relaxed again in our DFT code, which would usually change the energies only slightly."}, "notes": ["Charges from +1 to −1 were calculated, in a supercell of 48 atoms whose images lie 10.8 Å apart. There, at one mean-value k-point, away from Γ, VASP relaxed ten defect structures with PBEsol, and then, with r²SCAN, the best at each charge that the defect held. A relaxation stops, often at its first step in the second functional, once it is predicted to gain under 4 meV more in the first or 8 meV in the second, and that gain is counted. One that runs out of steps may have up to 50 meV left. The size correction (after Kumagai and Oba) uses a static permittivity of 15 to 105 by axis.", "Only the nearest neighbours are listed, so longer bonds may be left out.", "The remaining notes are on the crystal's structure and ground state.", "A real form can lie above another if it is made at high pressure or temperature. DFT can also misrank two forms, as r²SCAN puts rutile above anatase, and hcp Co above bcc.", "The gap in r²SCAN is typically 20 to 30% too narrow, by our tests."], "caution": "Some of these results are doubtful; see the notes after them.", "values": {"host_band_gap_eV": 1.98, "stable_charges": [1, 0], "further_charges_may_be_stable": true, "transition_levels": [{"charges": "+1/0", "above_valence_band_eV": 1.98, "below_conduction_band_eV": 0.0, "kind": "shallow donor"}], "formation_energy_with_fermi_level_at_valence_band_top_eV": {"+1": -1.48, "0": 0.5}, "formation_energy_with_fermi_level_in_mid_gap_eV": -0.49, "growth_for_these_energies": {"favours_the_defect": "most", "chemical_potentials_from_elements_at_0_K_eV": {"La": -1.51, "Ba": -0.11}, "in_equilibrium_with": ["solid BaH₂ from the Materials Project", "solid Ba₂N from the Materials Project", "solid LaN from our own calculations"]}}, "structure": {"cell": {"a": 4.008, "c": 20.714}, "sites": [["Ba", "6c", 0, 0, 0.2609], ["N", "3a", 0, 0, 0], ["H", "3b", 0, 0, 0.5]], "relaxed_in": "r²SCAN", "starting_structure": "a measured one from the Crystallography Open Database"}, "ground_state": {"method": "r²SCAN", "program": "our DFT code", "energy_above_hull_meV_per_atom": 13, "magnetic_order": "none"}, "notes_on_the_results": {"notes": ["Aligned by the mean electrostatic potential, HSE06's valence-band top lies 0.47 eV below r²SCAN's, and its conduction-band bottom 0.20 eV above r²SCAN's, whose gap is 1.31 eV with the supercell's settings. Unless it is said below, a deep level stays put while those edges move, so its depth changes by that edge's shift.", "The formation energies and levels are from single points in our DFT code with r²SCAN, at the same k-point, on the structures that VASP relaxed: the perfect cell's and the defect's at a charge of +1. The elements' energies are our DFT code's too, as the chemical potentials are. The structures, the spins, the orbitals that decide which states count and the band masses are VASP's. So are r²SCAN's own gap and band edges above.", "The level (+1/0) is shallow: no deeper state of its electron was found by a search that began in PBEsol, and a hydrogen-like model with a calculated band mass of 0.86 free-electron masses binds it by under 0.01 eV.", "At a charge of +1, it has 3 N at 2.38 Å and 3 H at 3.02 to 3.05 Å, where Ba had 3 N at 2.76 Å and 3 H at 3.03 Å.", "Where La has a partly filled d or f shell, its levels are less sure, since r²SCAN misplaces such a shell. At a charge of −1 the extra electrons spread widely from each of the search's usual starting structures that settled in PBEsol, whose conduction band lies too low. So four distorted starting structures were relaxed again at a k-point where that band lies 0.23 eV higher. None gave a settled structure with those electrons localised in the gap. A DX centre isn't ruled out.", "H₂ and N₂ are taken as no richer than at 1000 K and 1 bar, and all else is at 0 K. With the Fermi level less than 1.48 eV above the valence-band top its energy is below zero, so it would form until it had pushed the Fermi level back.", "The remaining notes are on the crystal's structure and ground state.", "The crystal lies 13 meV per atom above another structure of this formula, one from OQMD in space group P-3m1."]}, "run_times": {"this_property": ["Our DFT code, r²SCAN single point, 2 runs (4 atoms): 6 s (108 k-points) and 7 s (400 k-points) on 4 vCPUs (AMD EPYC).", "Our DFT code, HSE06 single point with band energies (4 atoms, 196 k-points, bands at 5 k-points): 43 s on 16 vCPUs (AMD EPYC).", "Our DFT code, r²SCAN single point with band energies (4 atoms, 196 k-points, bands at 4 k-points): 6 s on 4 vCPUs (AMD EPYC).", "Our DFT code, r²SCAN DFPT Γ-point phonons, permittivity and Born charges with their ground state (4 atoms, 196 k-points, further k-points of its own for the field's response): 27 s on 4 vCPUs (AMD EPYC).", "Our DFT code, r²SCAN DFPT Γ-point phonons with their ground state (4 atoms, 784 k-points): 12 s on 16 vCPUs (AMD EPYC).", "pydefect, finite-size charge corrections, 9 runs: 2 to 3 s each on 4 vCPUs (AMD EPYC), summing to 20 s.", "Our DFT code, r²SCAN single point, 2 runs (48 atoms, 1 k-point): 18 s and 62 s (charged cell) on 4 vCPUs (Intel Xeon).", "Its runs, timed or not, include those on the perfect crystal, and any on an element, but not those behind its hull of competing phases."]}}